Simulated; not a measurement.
{"formula": "La21Mn8C12Bi7", "space_group": "Fm-3m", "property": "surface energy and work function", "of": {"face": "(1 1 0)", "termination": "2 Bi, with 2 La at 0.83 Å and 4 La at 1.45 Å beneath it as cut"}, "method": {"name": "r²SCAN on a slab", "program": "dft", "known_error": "In our r²SCAN tests on four faces of Fe and Ni, work functions were 0.25 to 1.0 eV too low, and Fe's mean surface energy matched measurement; other magnets' are untested."}, "notes": ["The slab was started in the crystal's magnetic order, and no other was tried at the face.", "The surface stress is rough: in our test on one face of a metal, it went from 0.8 to 1.9 N/m with the mesh and the thickness.", "The moments are sizes, for each element's outermost atoms, however deep those lie. Each is within a sphere whose radius is about 0.4 of its atom's shortest bond, so a change in that bond at the face changes the value by that alone.", "The cut isn't flat, but goes round some atoms.", "The cut breaks 12.1 La–La (3.72 to 4.04 Å), 11.1 La–Bi (3.46 to 4.06 Å), 4.0 La–C (2.55 to 2.58 Å) and 4.0 La–Mn (3.28 to 3.38 Å) bonds per nm², for the two new faces together.", "The slab is bare and stoichiometric. A learned potential (PET-OMat) chose its cut and starting positions, from which r²SCAN relaxed it. A reconstruction may have been missed, and no other thickness was tried.", "The values leave out spin–orbit coupling.", "The remaining notes are on the crystal's structure and ground state.", "r²SCAN can give a metal moments that are too large, or that the real one lacks, and can choose the wrong order."], "caution": "The crystal's structure or ground state is in some doubt; see the notes after the results.", "values": {"surface_energy_J_per_m2": 0.96, "work_function_eV": 2.94, "tensile_surface_stress_averaged_over_directions_N_per_m": 0.8, "outer_atoms_move_out_from_slab_middle_A": {"Bi": -0.29}, "moment_within_spheres_of_topmost_atoms_μB": {"Mn": 3.05}, "their_moment_within_spheres_in_the_crystal_μB": {"Mn": 2.51}}, "structure": {"cell": {"a": 16.755}, "sites": [["La", "4a", 0, 0, 0], ["La", "32f", 0.1383, 0.1383, 0.1383], ["La", "48i", 0.5, 0.1713, 0.1713], ["Mn", "32f", 0.306, 0.306, 0.306], ["C", "48g", 0.1046, 0.25, 0.25], ["Bi", "4b", 0.5, 0.5, 0.5], ["Bi", "24e", 0.2066, 0, 0]], "relaxed_in": "r²SCAN", "starting_structure": "a measured one from the Crystallography Open Database", "slab": {"atoms": 96, "thickness_A": 11.8, "surface_cell": {"a": 11.85, "b": 16.75, "gamma": 90.0}}}, "ground_state": {"method": "r²SCAN", "program": "dft", "energy_above_hull_meV_per_atom": 0, "magnetic_order": "antiferromagnetic"}, "notes_on_the_results": {"notes": ["The remaining notes are on the crystal's structure and ground state.", "In its magnetic order, a distortion shifts atoms by up to 0.09 Å, which is averaged out in the structure that is given."]}, "run_times": {"this_property": ["The learned potential PET-OMat, first guess at the structure, which DFT may not use (48 atoms): 16 s on 4 vCPUs (AMD EPYC).", "The learned potential PET-OMat, screening and relaxations of candidate slabs, 3 runs (at most 96 atoms): from 42 s (1 face) to 3.0 min (3 faces) on 16 vCPUs (AMD EPYC), summing to 5.0 min.", "r²SCAN relaxation in a fixed cell, 3 runs (96 atoms, spin-polarised, cell with vacuum): from 20 min (16 k-points, 12 steps) to 48 min (12 k-points, 13 steps) on 32 vCPUs, summing to 97 min.", "r²SCAN relaxation in a fixed cell (96 atoms, 16 k-points, spin-polarised, cell with vacuum, 6 steps): 26 min on 16 vCPUs (Intel Xeon).", "r²SCAN single point, 5 runs (spin-polarised): from 10 min (48 atoms, 220 k-points) to 23 min (96 atoms, 25 k-points, cell with vacuum) on 32 vCPUs (Intel Xeon), summing to 78 min.", "r²SCAN single point, 2 runs (spin-polarised): 15 min (96 atoms, 25 k-points, cell with vacuum) and 26 min (48 atoms, 175 k-points) on 16 vCPUs (Intel Xeon).", "Together these used 113 vCPU-hours.", "These runs were for 4 cuts of its faces together."]}}